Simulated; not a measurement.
{"formula": "AgVO3", "space_group": "C2/c", "property": "elastic stiffness", "method": {"name": "r²SCAN, from the stresses under strains of about 1% with the atoms relaxed, at 0 K", "program": "dft", "known_error": "In our tests of r²SCAN on semiconductors and insulators without moments, the bulk modulus was typically 6% from the measured one (167 crystals), and the shear modulus 4%, mostly too high (57)."}, "notes": ["The constants are the independent ones, in Voigt's notation, with x along a and y in the plane of a and b.", "The first three moduli are a polycrystal's, as Hill's means of Reuss's and Voigt's bounds, and they give the sound speeds and the Debye temperature. The hydrostatic bulk modulus is a single crystal's, in the limit of zero pressure. The minimum conductivity is Cahill's estimate of what vibrations alone would carry in the same solid fully disordered, at high temperature, and isn't the crystal's.", "An elastically stable crystal can still have unstable vibrations.", "The remaining notes are on the crystal's structure and ground state.", "A crystal with this formula and space group has been made, but this one began from another, predicted structure, and needn't have the same arrangement of atoms.", "r²SCAN puts Cu's and Ag's filled d levels too high, so such a compound's gap is typically 0.8 to 1.5 eV too narrow, and can close."], "caution": "Some of these results are doubtful; see the notes after them.", "values": {"bulk_modulus_GPa": 41.6, "shear_modulus_GPa": 9.8, "young_modulus_GPa": 27.2, "poisson_ratio": 0.39, "elastically_stable": true, "elastic_constants_GPa": {"C11": 49.7, "C12": 33.6, "C13": 46.6, "C22": 38.4, "C23": 34.3, "C33": 110, "C44": 8.0, "C55": 11.8, "C66": 11.7, "C15": 4.9, "C25": 4.2, "C35": 10.2, "C46": -5.4}, "density_g_per_cm3": 4.76, "hydrostatic_bulk_modulus_GPa": 35.6, "bulk_modulus_bounds_GPa": [35.6, 47.5], "shear_modulus_bounds_GPa": [7.7, 11.9], "universal_anisotropy_index": 3.1, "bulk_over_shear_modulus": 4.25, "young_moduli_along_x_y_z_GPa": [16.8, 15.5, 63.6], "linear_compressibilities_along_x_y_z_per_TPa": [6.03, 21.1, 0.96], "longitudinal_sound_speed_km_per_s": 3.39, "transverse_sound_speed_km_per_s": 1.43, "mean_sound_speed_km_per_s": 1.62, "debye_temperature_K": 198, "minimum_lattice_thermal_conductivity_W_per_m_K": 0.59}, "measured": ["Measured on AgVO3 (orthorhombic): density 5.2 g/cm³.", "Measured on AgVO3 (orthorhombic): density 5200 kg/m³, or 5.2 g/cm³."], "structure": {"cell": {"a": 10.722, "b": 9.979, "c": 5.77, "beta": 110.76}, "sites": [["Ag", "4e", 0, 0.0883, 0.25], ["Ag", "4e", 0, 0.7588, 0.25], ["V", "8f", 0.185, 0.4167, 0.234], ["O", "8f", 0.1306, 0.2628, 0.1414], ["O", "8f", 0.1314, 0.4674, 0.48], ["O", "8f", 0.1491, 0.0815, 0.6573]], "relaxed_in": "r²SCAN", "starting_structure": "a calculated one from the Alexandria database"}, "ground_state": {"method": "r²SCAN", "program": "dft", "energy_above_hull_meV_per_atom": 5, "magnetic_order": "none"}, "notes_on_the_results": {"notes": ["The crystal is so anisotropic that its polycrystal's shear modulus, and what follows from that, is only a rough guide.", "The remaining notes are on the crystal's structure and ground state.", "The crystal lies 5 meV per atom above another structure of this formula, one from the Materials Project in space group Cm."]}, "run_times": {"this_property": ["r²SCAN relaxation in a fixed cell for the elastic constants, 9 runs (20 atoms, 75 k-points): from 14 s to 61 s (both of those: 6 steps) on 16 vCPUs, summing to 4.5 min."]}}